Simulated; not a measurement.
{"formula": "Rb2SnBr6", "space_group": "Fm-3m", "property": "an insulator's gap by self-consistent GW, the same whatever the starting functional", "method": {"name": "QSGW, starting from the crystal as relaxed in r²SCAN+rVV10", "program": "VASP 6.6.1; our DFT code", "as_run": ["QSGW, by VASP on top of our DFT code's G₀W₀, on the structure that r²SCAN+rVV10 relaxed in our DFT code, without spin–orbit coupling or phonons. Starting from HSE06, the levels and orbitals are iterated in both G and the screening."], "by_quantity": ["band gap, least direct gap: QSGW"], "in_general": "Quasiparticle self-consistent GW iterates the levels and orbitals until they reproduce themselves, so it doesn't depend on the starting functional. Its screening lacks the attraction between electrons and holes and is too weak, so its gaps were 0.55 eV wider than measured ones on average over 154 crystals (Großmann and colleagues, 2025). Spin–orbit coupling and phonons, which both narrow gaps, are left out. Our DFT code calculates the first step and VASP the further cycles. Our own scripts extrapolate the first step in plane waves and k-points, add the cycles' change, corrected for their coarse mesh, and interpolate onto denser bands."}, "notes": ["QSGW, by VASP on top of our DFT code's G₀W₀, on the structure that r²SCAN+rVV10 relaxed in our DFT code, without spin–orbit coupling or phonons. Starting from HSE06, the levels and orbitals are iterated in both G and the screening."], "structure": {"cell": {"a": 10.588}, "sites": [["Rb", "8c", 0.25, 0.25, 0.25], ["Sn", "4a", 0, 0, 0], ["Br", "24e", 0.2468, 0, 0]], "relaxed_in": "r²SCAN+rVV10", "starting_structure": "a calculated one from the Materials Project"}, "values": {"band_gap_by_QSGW_in_eV": 4.26, "least_direct_gap_by_QSGW_in_eV": 4.29}, "notes_on_the_results": {"notes": ["Band gap by QSGW: 4.26 eV, indirect, from a point near k = (0.33, 0, 0) to Γ. At their nearest, the two edges' k-points lie 0.20 Å⁻¹ apart. The least direct gap is 4.29 eV, at Γ. Here k is in the reciprocal axes of the conventional cell.", "Between the two edge states HSE06 gives a gap of 2.23 eV, one step of GW from it gives 3.71 and QSGW gives 4.26.", "Spin–orbit coupling narrows r²SCAN's gap by 0.09 eV, which isn't included."], "on_the_method": {"caveats": ["The numerical error is about ±0.12 eV, its largest part from interpolating between the mesh's k-points."], "uncertainty_of_the_calculation": {"band gap": "0.12 eV"}}}, "run_times": {"this_calculation": ["Our DFT code, G₀W₀@HSE06 quasiparticle energies with their ground state, 2 runs (9 atoms, 711 bands, 100 eV screening cutoff): 34 s (2×2×2 k-mesh) and 39 s (16 k-points) on 4 vCPUs (AMD EPYC).", "Our DFT code, G₀W₀@r²SCAN quasiparticle energies with their ground state, 3 runs (9 atoms, 4 k-points): from 8 s (711 bands, 100 eV screening cutoff) to 38 s (1,499 bands, 165 eV screening cutoff) on 4 vCPUs (AMD EPYC), summing to 61 s.", "Our DFT code, G₀W₀@r²SCAN quasiparticle energies with their ground state (9 atoms, 4 k-points, 2,896 bands, 260 eV screening cutoff): 2.2 min on 16 vCPUs (Intel Xeon).", "Our DFT code, r²SCAN+rVV10 single point with band energies (9 atoms, 3×3×3 k-mesh, bands at 1 k-point): 4 s on 4 vCPUs (AMD EPYC).", "Our DFT code, r²SCAN single point, 2 runs (9 atoms): 6 s (3×3×3 k-mesh) and 6 s (5×5×5 k-mesh) on 4 vCPUs (AMD EPYC).", "Our DFT code, r²SCAN single point with band energies, 2 runs (9 atoms, 3×3×3 k-mesh): 4 s (bands at 2 k-points) and 7 s (bands at 20 k-points) on 4 vCPUs (AMD EPYC).", "Our DFT code, r²SCAN+SOC single point with band energies (9 atoms, 3×3×3 k-mesh, with a search for the band edges over many further k-points): 8 s on 16 vCPUs (Intel Xeon)."]}}